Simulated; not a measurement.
{"formula": "YMgPd2", "space_group": "P4/mmm", "property": "Bader charges", "method": {"name": "r²SCAN, with Bader's analysis of the density", "program": "our DFT code", "known_error": "In our tests on over 100 crystals, our DFT code's and VASP's mean charges of an element differed by 0.01 e in the median, and by about 0.3 e at most, in perchlorates, where our DFT code's match a calculation with all the electrons."}, "notes": ["A Bader charge is not an oxidation state: in a salt it's usually smaller, and in an alloy it also counts how the atoms share the space.", "Our own script averages the atoms' charges, and gives any maximum of the density on a bond between two like atoms of a non-metal or metalloid to those atoms.", "Electrons between the atoms, as in an electride, count as an atom's unless the density has a maximum there."], "structure": {"cell": {"a": 3.383, "c": 6.537}, "sites": [["Y", "1a", 0, 0, 0], ["Mg", "1b", 0, 0, 0.5], ["Pd", "2h", 0.5, 0.5, 0.2747]], "relaxed_in": "r²SCAN", "starting_structure": "a calculated one from the Alexandria database"}, "values": {"mean_charges_e": {"Y": 1.64, "Mg": 1.56, "Pd": -1.6}, "mean_basin_volumes_Å3": {"Y": 15.0, "Mg": 6.0, "Pd": 26.9}}, "ground_state": {"method": "r²SCAN", "program": "our DFT code", "energy_above_hull_meV_per_atom": 38, "magnetic_order": "none"}, "notes_on_the_results": {"notes": ["The remaining notes are on the crystal's structure and ground state.", "Another structure of this formula, one built by analogy with a form of ErMgPd₂, in space group Fm-3m, lies 10 meV per atom below the crystal."]}, "run_times": {"this_property": ["Our DFT code, r²SCAN single point with Bader charges (4 atoms, 2,744 k-points): 34 s on 4 vCPUs (Intel Xeon)."]}}